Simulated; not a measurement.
{"formula": "NaPuMo2O8", "space_group": "I-4", "property": "refractive index and optical absorption", "method": {"name": "r²SCAN by independent particles, moved to HSE06's gap, without excitons, local fields, phonons or spin–orbit coupling", "program": "dft", "known_error": "In our test on PbTe, whose gap spin–orbit coupling nearly closes, this method falsely made it a solar cell of 28% efficiency."}, "notes": ["Spin–orbit coupling, which is left out, splits a partly filled f shell, and may change the gap and this spectrum markedly.", "The onsets share the error of HSE06's gap. We have no test on such magnets, and in our tests on four magnetic dioxides of actinides HSE06 missed the measured gap by 0.3 eV on average.", "Coordinates of k are in the reciprocal axes of the conventional cell.", "The remaining notes are on the crystal's structure and ground state.", "A partly filled 5f shell has several states in r²SCAN, and a calculation can end in one that is up to 0.1 eV per atom above the lowest, with another gap and another ranking of the magnetic orders.", "r²SCAN puts the filled 5f levels of plutonium too high and the empty ones too low, so the real gap may be much wider than r²SCAN's, as it was by 1.5 to 2 eV in our tests of three dioxides.", "With spin–orbit coupling a gap in r²SCAN is usually too narrow, so it needn't be nearer the real one than the gap without.", "r²SCAN can choose the wrong magnetic order, or give one to a crystal that really has none."], "caution": "Some of these results are doubtful; see the notes after them.", "values": {"refractive_index_at_long_wavelengths": 2.16, "electronic_permittivity": 4.65, "refractive_index_at_589_nm": 2.27, "refractive_index_at_589_nm_by_polarisation": {"across c": 2.3, "along c": 2.23}, "birefringence_at_long_wavelengths": 0.073, "birefringence_at_589_nm": 0.092, "abbe_number": null, "onset_of_direct_absorption_at_1_per_μm_eV": 2.49, "onset_above_band_gap_eV": 0.09, "onset_of_direct_absorption_at_10_per_μm_eV": 2.96, "direct_absorption_at_589_nm_per_μm": 0, "efficiency_of_an_ideal_solar_cell_0.5_μm_thick_by_direct_absorption_percent": 11.9}, "structure": {"cell": {"a": 5.273, "c": 11.401}, "sites": [["Na", "2a", 0, 0, 0], ["Pu", "2c", 0, 0.5, 0.25], ["Mo", "2b", 0, 0, 0.5], ["Mo", "2d", 0, 0.5, 0.75], ["O", "8g", 0.1453, 0.238, 0.4122], ["O", "8g", 0.155, 0.7405, 0.8328]], "relaxed_in": "r²SCAN", "starting_structure": "a calculated one from the Open Quantum Materials Database"}, "ground_state": {"method": "r²SCAN", "program": "dft", "energy_above_hull_meV_per_atom": 0, "magnetic_order": "ferromagnetic", "kind_of_order_is_decided_in_this_method": false}, "notes_on_the_results": {"notes": ["Spin–orbit coupling takes much of r²SCAN's gap, so this spectrum, which lacks it, may be far from the real one.", "Every transition is moved up by 1.71 eV, which makes the least direct gap 2.47 eV, as in HSE06. The band gap in HSE06 is 2.40 eV, and without phonons nothing is absorbed between the two.", "The transition across r²SCAN's least direct gap, at a point near k = (0.02, 0.36, 0), is forbidden or nearly so: its Kane energy 2|p|²/m is under 0.01 eV. No transition at that point up to 3.0 eV higher has a mean Kane energy of 1 eV.", "The polarisations' onsets lie close together: their spread, from where one reaches 1 per μm to where all do, is 0.07 eV.", "Up to 9 eV, the mean ε₂, smoothed by 0.1 eV, has peaks of 2.2 at 3.3 eV and 7.1 at 6.5 eV.", "The mean index rises by 0.1956 from 656 to 486 nm, for an Abbe number of 6.5, which doesn't count, since the crystal absorbs at or near those wavelengths.", "Sunlight (AM1.5G) offers 7.5 mA/cm² above the band gap of 2.40 eV, of which a film 500 nm thick on a mirror, with no reflection at its front, absorbs 6.1 by direct transitions. With only the radiative loss of a perfect absorber with that gap, a film's efficiency would be 11.9%. That is as uncertain as the absorption near the edge.", "The shift exceeds the gap that it corrects, so the strength of the absorption near the edge is uncertain. Where that absorption is strong, the index is uncertain too, even at long wavelengths. In a magnet one shift for all transitions is crude, and those within an ion's own shell, which colour many such crystals, are missing. Its magnetic order, with its orbitals, has less symmetry than the given structure, and so adds to any difference between polarisations. Domains, or warmth, would average that part out. With Pu, spin–orbit coupling could lower the edge by anything from almost nothing to about 1.2 eV, and no value from this spectrum is corrected for that. If p, d or f levels of Pu form a band edge, spin–orbit coupling mixes them, which can brighten a weak or forbidden transition, though not one that parity forbids. r²SCAN misplaces the f levels of Pu, so the transitions from or to them are unreliable.", "The order of its spins splits polarisations that the given structure makes alike, so the spread of the onsets is unsure, and the birefringence may owe something to that order.", "The remaining notes are on the crystal's structure and ground state.", "The ground state's moments on plutonium are the spins alone, without the orbital moments that spin–orbit coupling brings. The real moments on plutonium, and their order, may be quite different, or they may vanish.", "The magnetic order is undecided, since the lowest states are too close to rank with confidence.", "A distortion to a lower symmetry strains the crystal by up to 0.3% and shifts atoms by up to 0.03 Å, which is averaged out in the structure that is given."]}, "run_times": {"this_property": ["HSE06 single point with band energies, 2 runs (12 atoms, 45 k-points, bands at 8 k-points, spin-polarised): 4.2 to 4.3 min each on 16 vCPUs (AMD EPYC).", "PBEsol+U single point, 2 runs (12 atoms, 16 k-points, spin-polarised): 11 s each on 4 vCPUs (AMD EPYC).", "PBEsol+U search for the lowest filling of the orbitals (12 atoms, 16 k-points, spin-polarised, light settings): 25 s on 4 vCPUs (AMD EPYC).", "r²SCAN single point with independent-particle optics, 2 runs (12 atoms, 245 k-points, spin-polarised): 80 s (1 k-point for the optics, 38 empty bands) and 5.5 min (58 empty bands, k·p interpolation between the k-points) on 16 vCPUs (AMD EPYC).", "Together these used 4.1 vCPU-hours."]}}